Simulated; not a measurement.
{"formula": "Ni2TiGa", "space_group": "Fm-3m", "property": "plasma frequency and Fermi velocity", "method": {"name": "r²SCAN", "program": "The DFT code and BoltzTraP2 26.3.1", "known_error": "In our tests on 28 metals, its plasma frequencies missed the measured ones by 13% in the median and were mostly too high, most of all in the magnets Fe and FeSn, at 1.7 and 2.6 times the measured."}, "notes": ["BoltzTraP2 interpolated the bands from 145 irreducible k-points. The sums over the Fermi surface are at 300 K, without spin–orbit coupling. The plasma frequency is Drude's, unscreened. All electrons are taken to have one mean free path λ, which isn't calculated. Correlations that make electrons heavier are left out."], "values": {"plasma_frequency_eV": 4.11, "rms_fermi_velocity_1e5_m_per_s": 3.07, "resistivity_times_mean_free_path_1e-16_ohm_m2": 9.41}, "structure": {"cell": {"a": 5.833}, "sites": [["Ni", "8c", 0.25, 0.25, 0.25], ["Ti", "4a", 0, 0, 0], ["Ga", "4b", 0.5, 0.5, 0.5]], "relaxed_in": "r²SCAN", "starting_structure": "a measured one from the Crystallography Open Database"}, "ground_state": {"method": "r²SCAN", "program": "dft", "energy_above_hull_meV_per_atom": 0, "magnetic_order": "none"}, "run_times": {"this_property": ["r²SCAN single point with band energies, 3 runs (4 atoms, 1,024 k-points): from 3 s (bands at 145 k-points) to 7 s (bands at 320 k-points) on 4 vCPUs, summing to 14 s.", "BoltzTraP2, band interpolation and Boltzmann transport, 2 runs (4 atoms, 3 bands): 2 s (56 irreducible k-points) and 2 s (145 irreducible k-points) on 4 vCPUs (AMD EPYC).", "Together these used 72 vCPU-seconds."]}}